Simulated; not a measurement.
{"formula": "Ti2Ga3Al4", "space_group": "C2/m", "property": "relaxed structure and formation energy", "method": {"name": "r²SCAN", "program": "dft", "known_error": "On alloys and other crystals with few anions or none in our tests, it missed measured formation enthalpies by 0.05 eV per atom and volumes by 1.5% on average. Its competing phases and elements may have used any of our builds. Put on one zero, their energies agreed within 0.13 meV per atom in nine of ten, but about one magnetic run in fifty ended in another state."}, "notes": ["A learned potential took the relaxation's first steps, and DFT finished it. No distortion of lower symmetry was looked for, except any that an order of spins or orbitals brings, so the crystal may be unstable against one.", "The hull is built from a list of measured and predicted phases of these elements, in the same method. Most of those were relaxed by a learned potential and then loosely by DFT, which in a few left the potential's cell as it was.", "In our tests the cohesive energies of 22 transition metals missed by 0.4 eV per atom on average, and a compound carries its elements' errors in proportion.", "The states at the Fermi level are averaged over about 0.1 eV.", "A label such as Ga1 counts that element's sites, in the structure's order.", "The formation energy is relative to ω-Ti (lower in r²SCAN than its usual form), α-Ga and fcc Al.", "Our list of phases has no other structure of this formula, so none was compared."], "structure": {"cell": {"a": 9.402, "b": 3.753, "c": 8.656, "beta": 111.81}, "sites": [["Ti", "4i", 0.347, 0, 0.7825], ["Ga", "2a", 0, 0, 0], ["Ga", "4i", 0.3224, 0, 0.4449], ["Al", "4i", 0.0131, 0, 0.672], ["Al", "4i", 0.3262, 0, 0.1092]], "relaxed_in": "r²SCAN", "before_relaxation": {"source": "a calculated one from the Alexandria database", "space_group": "C2/m", "cell": {"a": 9.46, "b": 3.784, "c": 8.728, "beta": 111.62}, "sites": [["Ti", "4i", 0.3482, 0, 0.7827], ["Ga", "2a", 0, 0, 0], ["Ga", "4i", 0.3228, 0, 0.445], ["Al", "4i", 0.0154, 0, 0.674], ["Al", "4i", 0.3255, 0, 0.1089]]}}, "values": {"formation_energy_eV_per_atom": -0.307, "energy_above_hull_meV_per_atom": 84, "cohesive_energy_eV_per_atom": 3.89, "band_gap_eV": 0.0, "states_at_fermi_level_per_eV_per_atom": 0.4, "unenhanced_sommerfeld_coefficient_mJ_per_K2_per_mol_of_atoms": 0.93, "density_g_per_cm3": 4.84, "volume_Å3_per_atom": 15.75, "magnetic_order": "none", "dimensions_of_bonding": 3, "is_polar": false, "nearest_neighbours_Å": {"Al–Al": 2.67, "Ti–Ga": 2.67, "Ga–Ga": 2.69}, "neighbours": {"Ti": "5 Ga (2 at 2.67, 2 at 2.76 and 1 at 2.84 Å) and 7 Al at 2.83 to 2.92 Å [cuboctahedron]", "Ga1": "4 Ti at 2.67 Å and 8 Al (2 at 2.85, 4 at 2.87 and 2 at 2.89 Å) [cuboctahedron]", "Ga2": "3 Ga (2 at 2.69 and 1 at 3.11 Å), 3 Ti (2 at 2.76 and 1 at 2.84 Å) and 6 Al at 2.83 to 2.93 Å [cuboctahedron]", "Al1": "3 Al (2 at 2.70 and 1 at 2.90 Å), 6 Ga at 2.83 to 2.93 Å and 3 Ti (2 at 2.83 and 1 at 2.92 Å) [cuboctahedron]", "Al2": "4 Al (2 at 2.67 and 2 at 2.70 Å), 4 Ga (1 at 2.85, 2 at 2.87 and 1 at 2.92 Å) and 4 Ti (3 at 2.86 and 1 at 2.91 Å) [cuboctahedron]"}, "shortest_distances_of_other_pairs_Å": {"Ti–Ti": 3.75}, "lowest_mixture_of_other_formulas": [{"formula": "TiGaAl2", "space_group": "I4/mmm", "share_of_atoms": 0.889, "formation_energy_eV_per_atom": -0.44, "structure_is_from": "OQMD"}, {"formula": "Ga", "share_of_atoms": 0.111}], "energy_above_that_mixture_meV_per_atom": 84}, "notes_on_the_results": {"notes": ["No lower state came from starting with parallel or opposed spins."]}, "run_times": {"relaxation_and_ground_state": ["The learned potential PET-MAD, first guess at the structure, which DFT may not use (9 atoms): 12 s on 4 vCPUs (AMD EPYC).", "r²SCAN single point, 4 runs (9 atoms): from 6 s to 14 s (both of those: 240 k-points, light settings) on 4 vCPUs, summing to 40 s.", "r²SCAN single point, 8 runs: from 6 s (18 atoms, 120 k-points, spin-polarised, light settings) to 15 s (18 atoms, 144 k-points, spin-polarised, light settings) on 16 vCPUs (AMD EPYC), summing to 76 s.", "r²SCAN relaxation (9 atoms, 288 k-points, 7 steps): 14 s on 16 vCPUs (AMD EPYC).", "r²SCAN single point with band energies (9 atoms, 384 k-points, bands at 432 k-points): 13 s on 16 vCPUs (AMD EPYC).", "Together these used 31 vCPU-minutes."]}}